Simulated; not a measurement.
{"formula": "Sr2Mn3Sb2O2", "space_group": "I4/mmm", "property": "orbital make-up of the electronic states", "method": {"name": "r²SCAN, with Löwdin's projections of the states", "program": "our DFT code", "known_error": "In our tests on 61 crystals, our DFT code and VASP agreed within 0.05 eV on a centre and 1 point on a share nine times in ten, but another choice of orbitals often changes a share by 10 to 60% of itself, and typically moves a centre by 0.1 eV, or by 0.3 for an early metal's d and 0.7 for a metal's p."}, "notes": ["Our DFT code projects the states on free atoms' orbitals, made orthogonal by Löwdin's method, and our own script averages over energy, so counts and shares are approximate.", "A shell's centre is the mean energy of the middle 80% of its filled states, over all its element's atoms, and its marks are the means around their 10% and 90% points. Its count includes its share of the bonds, so a formally empty shell has one too.", "What a shell has below the lowest energy that is counted, as in the 2s bands of N, O and F, is left out, so its count can be short.", "Energies are from the Fermi level, and states are counted down to −12 eV, or −17 for Sb 5s. A shell may have gaps between its marks, so its centre is a mean and needn't be a level. Weight in a distant band can pull a mark far out, and the centre too.", "Densities of states are of both spins, and are converged to about 5%, except beside narrow peaks and in dips. Those at the Fermi level are averaged over about 0.1 eV, so beside a steep edge they take in its tail.", "The rest of the states lies in shells that aren't named, such as most elements' outer s, or in no orbital, as between the atoms. Most metals' empty p shells aren't projected on, so their neighbours' counts and shares take in part of that weight.", "The empty d shell of Sr is projected on for the shares, and not for the counts.", "The d shell of Sr is wide enough to take in part of the neighbours' states, so its weight at the Fermi level can be too high.", "These states are calculated without spin–orbit coupling, which would split Sb 5p.", "The remaining notes are on the crystal's structure and ground state.", "r²SCAN can give a metal moments that are too large, or that the real one lacks, and can choose the wrong order.", "r²SCAN's large moments on Mn made several metals' volumes over 5% too large in our tests."], "caution": "The crystal's structure or ground state is in some doubt; see the notes after the results.", "values": {"filled_shells": {"Mn 3d": {"electrons_per_atom": 5.4, "centre_eV": -3.9, "lower_mark_eV": -5.3, "upper_mark_eV": -2.0}, "Sb 5s": {"electrons_per_atom": 1.7, "centre_eV": -10.3, "lower_mark_eV": -10.9, "upper_mark_eV": -7.0}, "Sb 5p": {"electrons_per_atom": 4.5, "centre_eV": -3.36, "lower_mark_eV": -5.3, "upper_mark_eV": -1.6}, "O 2p": {"electrons_per_atom": 5.3, "centre_eV": -4.6, "lower_mark_eV": -6.1, "upper_mark_eV": -2.9}}, "states_at_the_fermi_level_per_eV_per_atom": 0.23, "mean_states_per_eV_per_atom_in_ranges_from_the_fermi_level": {"−1.5 to 0 eV": 0.14, "−0.3 to 0 eV": 0.078, "0 to 0.3 eV": 0.43, "0 to 1.5 eV": 0.65}, "shares_at_the_fermi_level_percent": {"Mn 3d": 65, "Sr 4d": 10, "O 2p": 6, "Sb 5p": 1, "the rest": 18}, "states_at_the_fermi_level_per_eV_per_atom_of_its_element": {"Sr 4d": 0.11, "Mn 3d": 0.44, "Sb 5s": 0.002, "Sb 5p": 0.01, "O 2p": 0.057}}, "structure": {"cell": {"a": 4.228, "c": 20.055}, "sites": [["Sr", "4e", 0, 0, 0.4199], ["Mn", "2a", 0, 0, 0], ["Mn", "4d", 0, 0.5, 0.25], ["Sb", "4e", 0, 0, 0.1648], ["O", "4c", 0, 0.5, 0]], "relaxed_in": "r²SCAN", "starting_structure": "a calculated one from the Materials Project"}, "ground_state": {"method": "r²SCAN", "program": "our DFT code", "energy_above_hull_meV_per_atom": 0, "magnetic_order": "antiferromagnetic"}, "notes_on_the_results": {"notes": ["Within 1.5 eV of the Fermi level the density of states, per eV and atom and averaged over about 0.1 eV, is highest (1.08) at +1.15 eV. Within 1.5 eV of the Fermi level it is lowest (0.030) at −0.30 eV.", "The remaining notes are on the crystal's structure and ground state.", "In its magnetic order, a distortion strains the crystal by up to 0.3% and shifts atoms by up to 0.01 Å, which is averaged out in the structure that is given."]}, "run_times": {"this_property": ["Our DFT code, r²SCAN single point with density of states, 2 runs (18 atoms, 243 k-points, 1,024-point k-mesh for the density of states, spin-polarised): 70 s to 2.0 min each on 16 vCPUs.", "Of these, the runs added for the analysis of the shells (methods run: r²SCAN) used 32 vCPU-minutes.", "Of these, the runs added for the analysis of the Fermi level (methods run: r²SCAN) used 19 vCPU-minutes.", "A calculation may also rest on runs that weren't added for it."]}}